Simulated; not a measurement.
{"formula": "NaPb2PuCl8", "space_group": "P2/m", "property": "magnetic ground state among collinear orders", "method": {"name": "r²SCAN+rVV10", "program": "dft", "known_error": "On compounds of Ce, Yb and the actinides in our tests, it told rightly whether a magnet has a net moment or is an antiferromagnet in 29 of 41, and gave moments to 30 of 43 that have no magnetic order."}, "notes": ["The moments are spins alone, and a site's is that within a sphere whose radius is about 0.4 of its atom's shortest bond.", "The values with spin–orbit coupling rest on a further run, with no atom moved and the spins started along c. All the others leave it out. A small change in an actinide's spin doesn't show that the coupling matters little.", "A partly filled 5f shell has several states in r²SCAN, and a calculation can end in one that is up to 0.1 eV per atom above the lowest, with another gap and another ranking of the magnetic orders.", "The moments on plutonium are the spins alone, without the orbital moment, which opposes the spin and is usually as large or larger. The real moments on plutonium, and their order, may be quite different, or they may vanish. With five 5f electrons plutonium's real moment is about 1 μB at most, and with six it is zero, so a larger spin here doesn't mean a larger real moment.", "r²SCAN puts the filled 5f levels of plutonium too high and the empty ones too low, so the real gap may be much wider than r²SCAN's, as it was by 1.5 to 2 eV in our tests of three dioxides.", "With spin–orbit coupling a gap in r²SCAN+rVV10 is usually too narrow, so it needn't be nearer the real one than the gap without."], "caution": "Some of these results are doubtful; see the notes after them.", "structure": {"cell": {"a": 6.374, "b": 8.577, "c": 6.561, "beta": 90.11}, "sites": [["Na", "1a", 0, 0, 0], ["Pb", "2l", 0.5, 0.2391, 0.5], ["Pu", "1b", 0, 0.5, 0], ["Cl", "2m", 0.2507, 0, 0.6559], ["Cl", "2n", 0.2356, 0.5, 0.6554], ["Cl", "4o", 0.2373, 0.2568, 0.1404]], "relaxed_in": "r²SCAN+rVV10", "starting_structure": "a calculated one from the Alexandria database"}, "values": {"magnetic_order": "ferromagnetic", "kind_of_order_is_decided_in_this_method": false, "net_moment_μB_per_formula_unit": 5.0, "magnetisation_T": 0.16, "site_moments_μB": {"Pu": 4.71}, "with_spin_orbit": {"sizes_of_spin_moments_μB": {"Pu": 4.54}, "net_spin_moment_μB_per_formula_unit": 4.85}, "without_it_on_the_same_k_points": {"sizes_of_spin_moments_μB": {"Pu": 4.71}, "net_spin_moment_μB_per_formula_unit": 5.0}, "list_of_orders": [{"order": "spins opposed in none of the Pu–Pu pairs at 6.37 Å, all at 6.56 Å and all at 8.58 Å", "energy_meV_per_magnetic_atom": -0.2}, {"order": "spins opposed in all of the Pu–Pu pairs at 6.37 Å, none at 6.56 Å and all at 8.58 Å", "energy_meV_per_magnetic_atom": -0.2}, {"order": "spins opposed in all of the Pu–Pu pairs at 6.37 Å, none at 6.56 Å and none at 8.58 Å", "energy_meV_per_magnetic_atom": -0.2}, {"order": "spins opposed in none of the Pu–Pu pairs at 6.37 Å, all at 6.56 Å and none at 8.58 Å", "energy_meV_per_magnetic_atom": -0.1}, {"order": "parallel spins", "energy_meV_per_magnetic_atom": 0}]}, "ground_state": {"method": "r²SCAN+rVV10", "program": "dft", "energy_above_hull_meV_per_atom": 68}, "notes_on_the_results": {"notes": ["By their coarse meshes of k-points, the list's energies can be several meV off.", "The lowest orders that were compared lie within 1 meV per magnetic atom of each other, so in this method the crystal would order only below about 10 K, if at all, unless other pairs of spins couple more strongly.", "The magnetic order is undecided, since the lowest states are too close to rank with confidence. One of them has opposed spins and no net moment, and the values are for another.", "No state is clearly lower than this one, of those found from eight collinear starts. The list's distances and energies, per Pu, are from rougher runs with fewer k-points, on the structure relaxed from parallel spins. With the full k-points, and relaxed only where that promised a gain, the best other state lies 0.1 meV per Pu lower. That is so slight that parallel spins are shown by convention. The list leaves out further states, from −0.1 up."]}}